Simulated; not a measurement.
{"formula": "Na2AgPaS4", "space_group": "P2/m", "property": "relaxed structure and formation energy", "method": {"name": "r²SCAN", "program": "dft", "known_error": "On compounds of Pa to Cm in our tests, with or without rVV10, it missed over 50 measured formation enthalpies by 0.07 to 0.08 eV per atom and 147 volumes by 2.2% on average. Its competing phases and elements may have used any of our builds. Put on one zero, their energies agreed within 0.13 meV per atom in nine of ten, but about one magnetic run in fifty ended in another state."}, "notes": ["A learned potential took the relaxation's first steps, and DFT finished it. No distortion of lower symmetry was looked for, except any that an order of spins or orbitals brings, so the crystal may be unstable against one.", "The values with spin–orbit coupling rest on a further run, with no atom moved. All the others leave it out. With Pa to Cm we haven't tested the coupling's effect on the formation energy against measurement, and it can differ much between functionals and between programs.", "The hull is built from a list of measured and predicted phases of these elements, in the same method. Most of those were relaxed by a learned potential and then loosely by DFT, which in a few left the potential's cell as it was.", "In our tests the cohesive energies of 22 transition metals missed by 0.4 eV per atom on average, and a compound carries its elements' errors in proportion.", "In our tests the cohesive energies of Th to Cm missed by up to 1 eV per atom.", "A label such as Na1 counts that element's sites, in the structure's order.", "The formation energy is relative to bcc Na, fcc Ag, tetragonal Pa and orthorhombic S₈.", "Our list of phases has no other structure of this formula, so none was compared.", "Few compounds of Pa have been made, so a missing competing phase is likelier than usual.", "Protactinium has no stable isotope, so this crystal is radioactive.", "r²SCAN puts Cu's and Ag's filled d levels too high, so such a compound's gap is typically 0.6 to 1.1 eV too narrow, and can close.", "With spin–orbit coupling a gap in r²SCAN is usually too narrow, so it needn't be nearer the real one than the gap without."], "values": {"formation_energy_eV_per_atom": -1.39, "energy_above_hull_meV_per_atom": 28, "cohesive_energy_eV_per_atom": 4.29, "band_gap_eV": 0.81, "gap_is_direct": true, "least_direct_gap_eV": 0.81, "density_g_per_cm3": 4.82, "volume_Å3_per_atom": 22.08, "magnetic_order": "none", "formation_energy_with_spin_orbit_eV_per_atom": -1.396, "band_gap_with_spin_orbit_eV": 0.62, "least_direct_gap_with_spin_orbit_eV": 0.62, "dimensions_of_bonding": 3, "is_polar": false, "nearest_neighbours_Å": {"Pa–S": 2.57, "Ag–S": 2.7, "Na–S": 2.79}, "neighbours": {"Na1": "6 S (2 at 2.91 and 4 at 2.96 Å) [NaS₆ octahedron, angles 86 to 94°]", "Na2": "6 S (2 at 2.79 and 4 at 2.87 Å) [NaS₆ octahedron, angles 81 to 99°]", "Ag": "6 S (2 at 2.70 and 4 at 2.83 Å) [AgS₆ octahedron, angles 87 to 93°]", "Pa": "6 S (2 at 2.57 and 4 at 2.73 Å) [PaS₆ octahedron, angles 84 to 96°]", "S1": "1 Pa at 2.57 Å, 2 Ag at 2.83 Å and 3 Na (2 at 2.87 and 1 at 2.91 Å)", "S2": "1 Ag at 2.70 Å, 2 Pa at 2.73 Å and 3 Na (1 at 2.79 and 2 at 2.96 Å)"}, "shortest_distances_of_other_pairs_Å": {"Na–Na": 3.85, "Ag–Pa": 3.85, "Na–Ag": 3.97, "Na–Pa": 3.97}, "lowest_mixture_of_other_formulas": [{"formula": "Na3PaS4", "space_group": "P2/c", "share_of_atoms": 0.5, "formation_energy_eV_per_atom": -1.7, "structure_is_by_analogy": true}, {"formula": "NaPaS3", "space_group": "R-3", "share_of_atoms": 0.312, "formation_energy_eV_per_atom": -1.741, "structure_is_by_analogy": true}, {"formula": "Ag2S", "space_group": "Cmcm", "share_of_atoms": 0.188, "formation_energy_eV_per_atom": -0.125, "structure_is_from": "the Materials Project"}], "energy_above_that_mixture_meV_per_atom": 28}, "structure": {"cell": {"a": 6.537, "b": 4.066, "c": 6.993, "beta": 108.13}, "sites": [["Na", "1a", 0, 0, 0], ["Na", "1e", 0.5, 0.5, 0], ["Ag", "1f", 0, 0.5, 0.5], ["Pa", "1g", 0.5, 0, 0.5], ["S", "2m", 0.2631, 0, 0.7317], ["S", "2n", 0.2683, 0.5, 0.2741]], "relaxed_in": "r²SCAN", "before_relaxation": {"source": "a calculated one from the Alexandria database", "space_group": "P2/m", "cell": {"a": 6.533, "b": 4.091, "c": 7.056, "beta": 108.03}, "sites": [["Na", "1a", 0, 0, 0], ["Na", "1e", 0.5, 0.5, 0], ["Ag", "1f", 0, 0.5, 0.5], ["Pa", "1g", 0.5, 0, 0.5], ["S", "2m", 0.2636, 0, 0.7316], ["S", "2n", 0.2702, 0.5, 0.2769]]}}, "notes_on_the_results": {"notes": ["Through its 6 S, Na1 shares edges with 6 Na, 4 Ag and 2 Pa, and corners with 6 Pa. Through its 6 S, Na2 shares edges with 6 Na, 2 Ag and 4 Pa, and corners with 6 Ag. Through its 6 S, Ag shares edges with 6 Na, 2 Ag and 4 Pa, and corners with 6 Na. Through its 6 S, Pa shares edges with 6 Na, 4 Ag and 2 Pa, and corners with 6 Na.", "No moments survive from a start with parallel spins.", "The band gap is direct, at the zone-boundary point k = (0.5, 0.5, −0.5). Here k is in the reciprocal axes of the conventional cell."]}, "run_times": {"relaxation_and_ground_state": ["The learned potential PET-MAD, first guess at the structure, which DFT may not use (8 atoms): 8 s on 4 vCPUs (AMD EPYC).", "r²SCAN single point, 4 runs (8 atoms): from 5 s (60 k-points) to 25 s (256 k-points) on 4 vCPUs (Intel Xeon), summing to 68 s.", "r²SCAN relaxation (8 atoms, 96 k-points, 6 steps): 20 s on 4 vCPUs (Intel Xeon).", "r²SCAN single point with band energies (8 atoms, 140 k-points, bands at 218 k-points): 4 s on 16 vCPUs (AMD EPYC).", "r²SCAN single point with band energies, 2 runs (8 atoms, 140 k-points): 11 s (bands at 22 k-points) and 14 s (bands at 45 k-points) on 4 vCPUs (Intel Xeon).", "r²SCAN+SOC single point with band energies, 2 runs (8 atoms, 60 k-points): 6 s (bands at 11 k-points) and 10 s (with a search for the band edges over many further k-points) on 16 vCPUs (Intel Xeon).", "Together these used 13 vCPU-minutes."]}}